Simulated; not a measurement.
{"formula": "Ti2PdPt9", "space_group": "P4/mmm", "property": "optical response and colour of a metal", "method": {"name": "r²SCAN", "program": "dft", "known_error": "In our tests on 21 metals, its reflectance near 633 nm missed the measured one by 4 percentage points in the median, but by 19 to 28 in copper, TiN and AuAl₂, and in an earlier test by 38 in VN."}, "notes": ["The spectrum is that of independent particles, without local fields or spin–orbit coupling. The free electrons' damping isn't calculated, but taken as 0.1 eV. The transitions between bands are smeared by 0.1 eV, and their lifetimes, which would smooth peaks and dips, are left out.", "A reflectance is a flat surface's at normal incidence, and the colour is that of its mirror reflection in daylight. They and ε are means over polarisations. The film is free-standing and has that mean ε, and the sunlight is AM1.5G. The sphere is far smaller than the wavelength, and a value for a range is a mean over photon energy.", "The lowest plasmon is taken as the first energy at which ε₁ rises through zero with an ε₂ under 2, or under 5 if that zero is sharp."], "values": {"unscreened_plasma_energy_of_free_electrons_eV": 4.35, "least_unscreened_plasma_energy_over_polarisations_eV": 3.13, "polarisation_of_plasmon_and_onset": "across c", "lowest_plasmon_eV": null, "interband_onset_eV": null, "reflectance_percent": {"450 nm": 66, "550 nm": 65, "633 nm": 65, "650 nm": 65}, "permittivity_at_633_nm": {"ε1": -3.2, "ε2": 40}, "interband_ε2": {"0.5 eV": 68, "0.75 eV": 50, "1 eV": 50, "1.25 eV": 56, "1.5 eV": 52, "2 eV": 40, "3 eV": 21, "5 eV": 5.5}, "plasmonic_quality_−ε1/ε2_at_633_nm": 0.08, "colour_CIELAB": {"L*": 85, "a*": 0, "b*": 0, "C*": 0}, "sunlight_absorbed_by_an_opaque_piece_percent": 33, "daylight_through_a_10_nm_film_percent": 11, "width_of_hyperbolic_range_eV": 0.0, "absorption_of_a_small_sphere_in_water_um2_per_um3": {"400 to 700 nm": 8.6, "700 to 1350 nm": 2.9}, "mean_interband_ε2_from_800_to_2500_nm": 53}, "structure": {"cell": {"a": 3.921, "c": 11.77}, "sites": [["Ti", "2g", 0, 0, 0.327], ["Pd", "1a", 0, 0, 0], ["Pt", "1c", 0.5, 0.5, 0], ["Pt", "2e", 0, 0.5, 0.5], ["Pt", "2h", 0.5, 0.5, 0.3364], ["Pt", "4i", 0, 0.5, 0.1731]], "relaxed_in": "r²SCAN", "starting_structure": "a calculated one from the Alexandria database"}, "ground_state": {"method": "r²SCAN", "program": "dft", "energy_above_hull_meV_per_atom": 0, "magnetic_order": "none"}, "notes_on_the_results": {"notes": ["The free electrons' plasma energy is 4.35 eV (4.8 across c and 3.1 along c). The plasmon is given for light polarised across c, where the crystal conducts best. That polarisation's ε₁ first rises through zero at 0.95 eV, but with an ε₂ of 48 that is too damped to count as a plasmon. That polarisation has no plasmon up to 24 eV.", "For light polarised across c, the ε₂ of the transitions between bands is already over 1 at 0.3 eV, the lowest energy that is looked at, so no onset is given.", "At 633 nm, depending on the polarisation, it reflects 63% across c and 70% along c, a contrast of 7 points.", "The absorption of a small sphere of it in water has no strong, clear peak between 0.5 and 5 eV, but rises to 92 μm² per μm³ by 5 eV. The sphere's plasmon needs ε₁ near −3.5 and a small ε₂.", "From 0.45 eV to 0.94 eV, ε₁ is negative for one polarisation and positive for another, and that is the widest of several such stretches. But to count as hyperbolic it has to be larger in size than ε₂ in both, and no such range is 0.05 eV wide. Within that stretch it comes nearest at 0.65 eV, where ε is −38 + 68i across c and 30 + 53i along c."]}, "run_times": {"this_property": ["r²SCAN single point with independent-particle optics (12 atoms, 324 k-points, 162-point k-mesh for the optics, 220 bands, k·p interpolation between the k-points): 96 s on 4 vCPUs (AMD EPYC)."]}}